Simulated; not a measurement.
{"formula": "TbPO4", "space_group": "I4_1/amd", "property": "relaxed structure and ground state", "method": {"name": "AM05", "program": "VASP 6.6.1", "in_general": "The crystal is relaxed with density functional theory in VASP, a plane-wave PAW code, using AM05, a GGA functional, with spin. DFT starts from a learned potential's guess (PET-MAD or PET-OMat) where that lies near the starting structure, and from the starting structure too where the guess goes far. A few collinear magnetic orders are tried wherever a moment survives, and the relaxation keeps the starting symmetry unless such an order lowers it. All this is at 0 K, for perfectly ordered crystals, without zero-point energy, spin–orbit coupling, a Hubbard U or long-range dispersion forces. VASP gives the energies, forces and stresses, and our own optimiser moves the atoms and the cell, with the stress corrected for the finite cutoff.", "caveats": ["Holding 4f in the core can leave false steps in formation energy against La and Lu, which keep it in the valence. We haven't measured them in AM05. A frozen 4f shell overstates the lanthanides' contraction. In our r²SCAN tests against measured cells, insulators' volumes were typically 2% too large with Pr or Nd and 1 to 2% too small with Dy to Tm, against 0.5% too large with Y, La or Lu.", "Our PAW files hold the 4f electrons of Tb in the core, as those of a trivalent ion, so its 4f moments and levels are left out unless a method treats that shell by name."]}, "notes": ["Tb is calculated as trivalent, with its 4f electrons held in the core, so their moment and levels are left out.", "Holding 4f in the core can leave false steps in formation energy against La and Lu, which keep it in the valence. We haven't measured them in AM05. A frozen 4f shell overstates the lanthanides' contraction. In our r²SCAN tests against measured cells, insulators' volumes were typically 2% too large with Pr or Nd and 1 to 2% too small with Dy to Tm, against 0.5% too large with Y, La or Lu."], "structure": {"origin_choice": 2, "cell": {"a": 6.936, "c": 6.019}, "sites": [["Tb", "4a", 0, 0.75, 0.125], ["P", "4b", 0, 0.25, 0.375], ["O", "16h", 0, 0.0756, 0.2146]], "relaxed_in": "AM05", "starting_structure": "a measured one from the Crystallography Open Database", "before_relaxation": {"space_group": "I4_1/amd", "origin_choice": 2, "cell": {"a": 6.931, "c": 6.061}, "sites": [["Tb", "4a", 0, 0.75, 0.125], ["P", "4b", 0, 0.25, 0.375], ["O", "16h", 0, 0.0764, 0.2175]]}}, "values": {"volume_Å3_per_atom": 12.06, "density_g_per_cm3": 5.82, "band_gap_eV": 6.08, "least_direct_gap_eV": 6.11, "magnetic_order_without_4f_moments": "none"}, "measured": ["Measured at an unlisted temperature: a = 6.931 Å and c = 6.061 Å (Ni et al., American Mineralogist 80, 21, 1995; COD 9001655). The relaxed volume is 0.6% smaller. In the measured cell, the relaxed fractional coordinates put every atom within 0.02 Å of its measured place."], "notes_on_the_results": {"notes": ["Relaxed TbPO₄: space group I4_1/amd, 12 atoms in the primitive cell, 12.06 Å³ per atom, 5.82 g/cm³", "Neighbours: Tb has 8 O (4 at 2.32 and 4 at 2.38 Å) [distorted TbO₈ triangular dodecahedron]. P has 4 O at 1.55 Å. O has 1 P at 1.55 Å and 2 Tb at 2.32 and 2.38 Å. The shortest Tb–Tb distance is 3.78 Å.", "Elemental O couldn't be calculated in AM05, so there is no formation energy.", "Magnetism: no moments survive from a start with parallel spins. Tb's 4f moment is left out, since its 4f electrons are held in the core.", "Band gap (AM05): 6.08 eV, indirect, from Γ to a point near k = (0.36, 0.36, 0). The least direct gap is 6.11 eV, at Γ. Here k is in the reciprocal axes of the conventional cell."]}, "run_times": {"this_calculation": ["VASP, AM05 single point, 2 runs (12 atoms): 29 s (144 k-points) and 38 s (32 k-points, spin-polarised, light settings) on 16 vCPUs.", "The learned potential PET-OMat, finite-difference Hessian to precondition DFT's relaxation (12 atoms): 11 s on 4 vCPUs (Intel Xeon).", "VASP, AM05 relaxation (12 atoms, 32 k-points, 3 steps): 38 s on 16 vCPUs (AMD EPYC).", "VASP, AM05 single point with band energies (12 atoms, 4×4×4 k-mesh, bands at 99 k-points): 52 s on 16 vCPUs (AMD EPYC).", "Together these used 43 vCPU-minutes."]}}